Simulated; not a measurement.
{"formula": "ScZrNiPt", "space_group": "F-43m", "property": "relaxed structure and formation energy", "method": {"name": "r²SCAN", "program": "dft", "known_error": "On alloys and other crystals with few anions or none in our tests, it missed measured formation enthalpies by 0.05 eV per atom and volumes by 1.5% on average. Its competing phases and elements may have used any of our builds. Put on one zero, their energies agreed within 0.13 meV per atom in nine of ten, but about one magnetic run in fifty ended in another state."}, "notes": ["A learned potential took the relaxation's first steps, and DFT finished it. No distortion of lower symmetry was looked for, except any that an order of spins or orbitals brings, so the crystal may be unstable against one.", "The values with spin–orbit coupling rest on a further run, with no atom moved. All the others leave it out.", "The hull is built from a list of measured and predicted phases of these elements, in the same method. Most of those were relaxed by a learned potential and then loosely by DFT, which in a few left the potential's cell as it was.", "In our tests the cohesive energies of 22 transition metals missed by 0.4 eV per atom on average, and a compound carries its elements' errors in proportion.", "The states at the Fermi level are averaged over about 0.1 eV.", "Our list of phases has no other structure of this formula, so none was compared."], "values": {"formation_energy_eV_per_atom": -0.78, "energy_above_hull_meV_per_atom": 107, "cohesive_energy_eV_per_atom": 5.79, "band_gap_eV": 0.0, "states_at_fermi_level_per_eV_per_atom": 0.77, "unenhanced_sommerfeld_coefficient_mJ_per_K2_per_mol_of_atoms": 1.82, "density_g_per_cm3": 9.41, "volume_Å3_per_atom": 17.21, "magnetic_order": "none", "formation_energy_with_spin_orbit_eV_per_atom": -0.776, "band_gap_with_spin_orbit_eV": 0.0, "states_at_fermi_level_with_spin_orbit_per_eV_per_atom": 0.8, "dimensions_of_bonding": 3, "is_polar": false, "nearest_neighbours_Å": {"Sc–Ni": 2.82, "Sc–Pt": 2.82, "Zr–Ni": 2.82}, "neighbours": {"Sc": "4 Ni at 2.82 Å, 4 Pt at 2.82 Å and 6 Zr at 3.25 Å", "Zr": "4 Ni at 2.82 Å, 4 Pt at 2.82 Å and 6 Sc at 3.25 Å", "Ni": "4 Zr at 2.82 Å, 4 Sc at 2.82 Å and 6 Pt at 3.25 Å", "Pt": "4 Sc at 2.82 Å, 4 Zr at 2.82 Å and 6 Ni at 3.25 Å"}, "lowest_mixture_of_other_formulas": [{"formula": "ZrNi", "space_group": "Cmcm", "share_of_atoms": 0.5, "formation_energy_eV_per_atom": -0.456, "structure_is_from": "the Materials Project"}, {"formula": "ScPt", "space_group": "Cmcm", "share_of_atoms": 0.5, "formation_energy_eV_per_atom": -1.32, "structure_is_from": "OQMD"}], "energy_above_that_mixture_meV_per_atom": 107}, "structure": {"cell": {"a": 6.506}, "sites": [["Sc", "4a", 0, 0, 0], ["Zr", "4b", 0.5, 0.5, 0.5], ["Ni", "4c", 0.25, 0.25, 0.25], ["Pt", "4d", 0.75, 0.75, 0.75]], "relaxed_in": "r²SCAN", "before_relaxation": {"source": "a calculated one from the Alexandria database", "space_group": "F-43m", "cell": {"a": 6.543}, "sites": [["Sc", "4a", 0, 0, 0], ["Zr", "4b", 0.5, 0.5, 0.5], ["Ni", "4c", 0.25, 0.25, 0.25], ["Pt", "4d", 0.75, 0.75, 0.75]]}}, "notes_on_the_results": {"notes": ["The formation energy is relative to hcp Sc (ferromagnetic in r²SCAN, unlike the real metal; the moments lower that metal by about 40 meV per Sc atom), ω-Zr (lower in r²SCAN than its usual form), ferromagnetic fcc Ni and fcc Pt.", "The ScPt in the mixture lies 15 meV per atom below a measured form, which is in space group Pm-3m (COD 1523662).", "No lower state came from starting with parallel or opposed spins."]}, "run_times": {"relaxation_and_ground_state": ["The learned potential PET-OMat, first guess at the structure, which DFT may not use (4 atoms): 10 s on 4 vCPUs (AMD EPYC).", "r²SCAN single point, 7 runs: from 7 s (4 atoms, 5×5×5 k-mesh, spin-polarised) to 31 s (8 atoms, 256 k-points, spin-polarised, light settings) on 4 vCPUs (Intel Xeon), summing to 94 s.", "r²SCAN relaxation, 2 runs (4 atoms, 4 steps): 9 s (8×8×8 k-mesh) and 28 s (15×15×15 k-mesh) on 4 vCPUs (Intel Xeon).", "r²SCAN single point with band energies (4 atoms, 9×9×9 k-mesh, bands at 108 k-points): 12 s on 4 vCPUs (Intel Xeon).", "r²SCAN single point with density of states (4 atoms, 2,000 k-points): 8 s on 4 vCPUs (AMD EPYC).", "r²SCAN+SOC single point with density of states (4 atoms, 2,000 k-points): 25 s on 16 vCPUs (Intel Xeon).", "Together these used 17 vCPU-minutes."]}}